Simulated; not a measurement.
{"formula": "Sr3LaMn2Ti2O12", "space_group": "R-3m", "property": "electronic permittivity and Born charges", "method": {"name": "HSE06 perturbation theory, with the ions held, on the structure from r²SCAN+U (U = 1.7 eV on Mn and 1.4 eV on Ti), in its magnetic order and averaged over that order's domains", "program": "dft", "known_error": "In our tests of HSE06 on 15 magnetic insulators, beside four in which it gave no value or didn't finish, the electronic permittivity was typically 6% from the measured one, and no crystal's mean error was much over 10%, except in two compounds of Eu, whose values were 20 and 51% too high."}, "notes": ["The indices and the reflectance, at normal incidence, hold well below the gap and above the vibrations, and the polarisability is by Clausius and Mossotti's relation. A single permittivity is a mean over directions, and the single index and the reflectance follow from the mean electronic permittivity. The principal indices are listed lowest first, and the birefringence is their spread.", "Tensors have x along a and y in the plane of a and b, and a Born tensor is that of the atom at its site's listed position, with a row for each direction of the field. An element's sites are numbered in the structure's order.", "The remaining notes are on the crystal's structure and ground state.", "In our tests on oxides, the gap in r²SCAN with a U missed measured ones by 0.5 eV on average, and was about as often too wide as too narrow.", "r²SCAN+U can choose the wrong magnetic order, or give one to a crystal that really has none."], "caution": "Some of these results are doubtful; see the notes after them.", "values": {"electronic_permittivity": 7.16, "refractive_index": 2.68, "principal_refractive_indices": [2.651, 2.689, 2.689], "birefringence": 0.038, "reflectance_below_the_gap": 0.208, "electronic_polarisability_Å3_per_formula_unit": 37.7, "electronic_permittivity_tensor": [[7.23, 0, 0], [0, 7.23, 0], [0, 0, 7.03]], "born_charges_e": [{"site": "Sr1", "mean": 2.85, "tensor": [[2.57, 0, 0], [0, 2.57, 0], [0, 0, 3.42]]}, {"site": "Sr2", "mean": 2.55, "tensor": [[2.56, 0, 0], [0, 2.56, 0], [0, 0, 2.53]]}, {"site": "La", "mean": 3.82, "tensor": [[4.32, 0, 0], [0, 4.32, 0], [0, 0, 2.83]]}, {"site": "Mn", "mean": 3.5, "tensor": [[4.15, 0, 0], [0, 4.15, 0], [0, 0, 2.2]]}, {"site": "Ti", "mean": 7.81, "tensor": [[6.91, 0, 0], [0, 6.91, 0], [0, 0, 9.6]]}, {"site": "O1", "mean": -1.0, "tensor": [[-2.06, 0, 0], [0, -1.55, -0.03], [0, -2.54, 0.61]]}, {"site": "O2", "mean": -3.54, "tensor": [[-1.9, 0, 0], [0, -4.45, 1.82], [0, 2.63, -4.29]]}, {"site": "O3", "mean": -3.46, "tensor": [[-3.92, 1.24, 1.53], [1.24, -2.49, -0.88], [2.42, -1.4, -3.98]]}]}, "structure": {"cell": {"a": 5.497, "c": 26.894}, "sites": [["Sr", "3a", 0, 0, 0], ["Sr", "6c", 0, 0, 0.2489], ["La", "3b", 0, 0, 0.5], ["Mn", "6c", 0, 0, 0.1254], ["Ti", "6c", 0, 0, 0.3753], ["O", "9d", 0.5, 0, 0.5], ["O", "9e", 0.5, 0, 0], ["O", "18h", 0.1646, 0.8354, 0.5817]], "relaxed_in": "r²SCAN+U (U = 1.7 eV on Mn and 1.4 eV on Ti)", "starting_structure": "a calculated one from the Alexandria database"}, "ground_state": {"method": "r²SCAN+U", "program": "dft", "energy_above_hull_meV_per_atom": 16, "magnetic_order": "antiferromagnetic"}, "notes_on_the_results": {"notes": ["Where the gap without exact exchange is narrow or closed, as it is here, HSE06's electronic permittivity can be far off.", "The structure's stability wasn't tested in HSE06. In r²SCAN+U a vibration at Γ is imaginary, at 106i cm⁻¹.", "The remaining notes are on the crystal's structure and ground state.", "Another structure of this formula, one from the Materials Project in space group P1, lies 5 meV per atom below the crystal.", "In its magnetic order, a distortion strains the crystal by up to 1.5% and shifts atoms by up to 0.10 Å, which is averaged out in the structure that is given."]}, "run_times": {"this_property": ["HSE06 single point (40 atoms, 16 k-points, spin-polarised): 72 s on 16 vCPUs (AMD EPYC).", "HSE06 DFPT permittivity and Born charges with their ground state (40 atoms, 16 k-points, further k-points of its own for the field's response, spin-polarised): 51 min on 32 vCPUs (AMD EPYC).", "Together these used 27 vCPU-hours."]}}